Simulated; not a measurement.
{"formula": "Ag5SbS4", "space_group": "Cmc2_1", "property": "the band gap in LAK, TASK, mTASK or HLE17, semilocal stand-ins for a hybrid", "method": {"name": "a meta-GGA made for gaps, starting from the crystal as relaxed in r²SCAN", "program": "VASP 6.6.1", "settings": {"functional": "LAK"}, "run_in": "LAK", "in_general": "Each meta-GGA is self-consistent on the ground state's structure and magnetic order, without spin–orbit coupling. Against measured gaps, our mean signed errors for s–p semiconductors and for insulators over 4.5 eV were: TASK +0.1 and −0.5 eV, mTASK +0.4 and +0.5, LAK −0.2 and −2.4, HLE17 −0.3 and −1.7, and r²SCAN −0.6 and −2.5. All were low for oxides with empty d shells, and TASK averaged −0.7 in oxides and fluorides. VASP gives the levels, and our own scripts find the band edges. Any check in GPAW calls Libxc through a wrapper of our own for LAK and HLE17, and makes some of its PAW files afresh."}, "structure": {"cell": {"a": 7.79, "b": 12.387, "c": 8.811}, "sites": [["Ag", "4a", 0, 0.1426, 0], ["Ag", "8b", 0.1927, 0.0592, 0.3485], ["Ag", "8b", 0.1845, 0.3776, 0.161], ["Sb", "4a", 0, 0.3267, 0.5645], ["S", "4a", 0, 0.0254, 0.6522], ["S", "4a", 0, 0.4843, 0.9713], ["S", "8b", 0.2318, 0.2659, 0.3974]], "relaxed_in": "r²SCAN", "starting_structure": "a measured one from the Crystallography Open Database"}, "values": {"band_gap_in_LAK_in_eV": 1.4, "excess_of_the_least_direct_gap_over_the_band_gap_in_LAK_in_eV": 0}, "notes_on_the_results": {"notes": ["Band gap in LAK, by VASP, on the structure that r²SCAN gave: 1.40 eV, direct, at Γ.", "Band gap in r²SCAN itself, by our DFT code in the ground state: 1.01 eV, direct, at Γ."]}, "run_times": {"this_calculation": ["VASP, LAK ground state and band-edge search (20 atoms, 36 k-points): 13 min on 16 vCPUs (AMD EPYC)."]}}